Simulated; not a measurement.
{"series": "Guests put into the same voids of amorphous Ni₆₀Nb₄₀, in which only the guest changes", "guest": "Pt", "host": "amorphous Ni₆₀Nb₄₀", "what": "One extra Pt atom, put in turn into each cell's roomiest void and the roomiest that lies 4.5 Å or more from that, and the lowest way that was found out of the place in which it comes to rest. That can be the site of a host atom, which it has pushed away. These are single hops, often uphill or with neighbours moving too, and not a path across the film.", "method": "Plane-wave PAW DFT in our DFT code, in neutral cells at the host's own lattice, with a Gaussian smearing of 0.1 eV and no vibrational terms. r²SCAN relaxed the atoms to about 0.025 eV/Å, and ran climbing-image elastic bands to 0.06, at the one k-point (¼, ¼, ¼) and without the program's default test that a top has only one unstable direction. Its energies are single points with a search for lower electronic states, on a shifted 2×2×2 mesh, with a smooth cutoff centred on 570 eV, and are extrapolated to no smearing. PBEsol and RPBE have the same structures, scaled to the host's volume in that functional, with no relaxation or search of their own, so a very low barrier can come out negative. They start from r²SCAN's state, or for a foreign guest from V to Ni afresh, with a moment on it.", "search": "The learned potential PET-MAD-S 1.6 let the guest fall, up to six times, to any lower state that it found within 2 Å or behind a barrier under 0.3 eV. It then pulled it in up to 16 directions until it rested in a well 2 Å or more away, and relaxed up to six of those paths. r²SCAN ran up to four of the lowest. From r²SCAN's start, another learned potential then made bands to up to 32 points around the guest, and r²SCAN ran up to three of the lowest. Where r²SCAN met a lower start, both searches proposed again from there, for up to six rounds in all. r²SCAN's lowest band from the last start that moves the guest 1.8 Å or more is given, with any that ends in a well preferred. In 1 of the voids a like guest's result pointed to a much lower path or site, so its path, or its whole structure with this guest in its place, was tried too, with more rounds from any lower start. ", "definitions": "The solution energy is the cell's with the guest, less the host's and that of an atom of the guest's element. Where the host relaxed to a lower state once the guest was taken out, that state is the reference (host_settled_by_eV). The barrier is the path's top over its start, and the top over the element is the sum of those two. Any settling of the glass along the path counts in its top and end. An element's reference is its crystal, relaxed in each functional: face-centred cubic Pt. A rate is (kT/h) exp(−barrier/kT), with that prefactor assumed, for a guest that is already at the start. It ignores the hop back, and so is no rate of diffusion. Neighbours lie within 0.45 Å of the sum of the two covalent radii. Charges and volumes are Bader's, and are null where the program warned of unstable basins at or beside the guest, and for Be, whose charges proved erratic. Moments are Hirshfeld's, and in a host that is otherwise no magnet a small one on the cell alone may be an artefact. atoms_near lists those within 3.6 Å of the guest, by their x, y and z from it in Å. band is at the one k-point, and gives each image's distance of the guest from its start in Å, and its energy in eV. Of the other bands, an unfinished one was usually stopped as too high, so its top is no saddle, and one to no well ends under 0.05 eV below its top. band's_warnings are the program's own codes. estimated_change_at_a_relaxed_volume_eV comes from the pressures and the bulk modulus, and isn't included in any value.", "lab_check": "This missed its check. In 16 scored cases in glasses of metals alone, the main method's mean barrier was on average 48% from the measured activation energy of diffusion (Hahn et al., 1987; Dörner and Mehrer, 1991; Sharma et al., 1994; Faupel et al., 2003; Rigoni et al., 2024), and too low in all, where our mark was 20%. So these single hops' barriers and rates shouldn't be taken for those of long-range diffusion. Changes between guests in one glass were off by a mean of 0.18 eV, or 65% of their measured size, and 8 of the 8 over 0.3 eV had the right sign. Ag's mean barrier in CuZr was 32% over a doubtful measurement that we had set aside beforehand. No solution energy was checked.", "known_errors": "Sites differ, so in nitrides and carbides a case's mean solution energy has a standard error of about 0.24 eV (34% of its typical size), and its mean barrier one of 0.23 eV (18%). In other hosts those are 0.16 eV (26%) and 0.18 eV (16%). A missed path leaves a barrier too high, and a missed site leaves a solution energy too high and usually its barrier too low. A settling of the glass that no run exposed counts as binding, and leaves a solution energy too low. The later rounds of the search lowered the first round's top by over 0.1 eV in 161 of 791 voids. In 5% of hops the motion across the top is chiefly the host's, so the barrier of the guest's own step may differ. In 15 cases, a search twice as hard from another seed moved 90 solution energies by a mean of 0.24 eV (31% of their mean size): 22 down and 14 up by over 0.1 eV, and at worst by 2.0. It moved 88 barriers by a mean of 0.29 eV (22% of their mean size): 22 down and 24 up by over 0.1 eV, and at worst by 2.5. It moved those 15 cases' mean barriers by a mean of 0.16 eV (12% of their mean size). Going from the one k-point to the mesh moved 1309 barriers of voids and vacancies by a mean of 0.05 eV (5% of their mean size), and a 3×3×3 mesh then moved 16 voids' barriers by a mean of 0.02 eV (1% of their mean size). VASP's r²SCAN, on the same structures, differed from 23 barriers by a mean of 0.005 eV (0.5% of their mean size). The test of a top's order left 13 voids' barriers unchanged, 12 of them in metallic glasses. Three more, in trial cells of nitrides, gave no comparison, as the repeat found a lower start. No larger cell was tried.", "the_host": {"cells": "3 periodic cells with no surface, chosen from four or five for a low energy and no strong Bragg peak, though so small a cell can be partly ordered or demixed. Learned potentials quenched them from the melt (NEP89, under 1 GPa, at about 1, 2 and 6 K/ps). The learned PET-MAD-S 1.6 annealed each briefly and kept whichever of 580 or more local disturbances, swaps of unlike atoms among them, lowered it, and r²SCAN relaxed it to about zero stress. Such a glass can still settle further, and a deposited film can be more porous, less pure or crystalline.", "atoms_in_a_cell": {"Nb": 40, "Ni": 60}, "in_r²SCAN_without_spin": {"density_g_cm3": 8.9, "one_cell's_rough_bulk_modulus_GPa": 210, "states_at_the_Fermi_level_per_eV_and_atom": 0.9, "mean_Bader_charges_e": {"Nb": 0.94, "Ni": -0.62}}}, "over_the_voids": {"solution_energy_eV": {"count": 6, "mean": {"PBEsol": -0.67, "RPBE": -0.69}, "r²SCAN's_range": [-1.38, -0.2], "r²SCAN's_standard_error": 0.19, "methods'_agreement_beyond_0.05_eV": {"on_each_member's_sign": {"agree": 6, "disagree": 0}, "on_each_pair's_order": {"agree": 14, "disagree": 1}}}, "barrier_eV": {"count": 6, "mean": {"r²SCAN": 1.53, "PBEsol": 1.58, "RPBE": 1.43}, "r²SCAN's_range": [2.3], "r²SCAN's_standard_error": 0.27, "methods'_agreement_beyond_0.05_eV": {"on_each_member's_sign": {"agree": 6, "disagree": 0}, "on_each_pair's_order": {"agree": 14, "disagree": 0, "too_close_to_tell": 1}}}, "top_over_the_element_eV": {"count": 6, "mean": {"r²SCAN": 0.75, "PBEsol": 0.91, "RPBE": 0.74}, "r²SCAN's_range": [1.14], "r²SCAN's_standard_error": 0.2, "methods'_agreement_beyond_0.05_eV": {"on_each_member's_sign": {"agree": 5, "disagree": 0, "too_close_to_tell": 1}, "on_each_pair's_order": {"agree": 12, "disagree": 1, "too_close_to_tell": 2}}}}, "voids": [{"cell": 1, "took_the_site_of_a_host_atom": "Ni", "solution_energy_eV": {"r²SCAN": -1.24, "PBEsol": -1.08, "RPBE": -0.99}, "barrier_eV": {"r²SCAN": 2.3, "PBEsol": 2.43, "RPBE": 2.16}, "top_over_the_element_eV": {"r²SCAN": 1.06, "PBEsol": 1.35, "RPBE": 1.17}, "end_over_start_eV": {"r²SCAN": 1.43, "PBEsol": 1.54, "RPBE": 1.35}, "log10_of_the_hop's_rate_per_s": {"100 °C": {"r²SCAN": -18.2, "PBEsol": -19.9, "RPBE": -16.3, "spread": 3.6}, "400 °C": {"r²SCAN": -4.1, "PBEsol": -5.1, "RPBE": -3.0, "spread": 2.1}}, "in_r²SCAN": {"start's_distance_from_the_void_Å": 1.8, "at_the_start": {"neighbours": {"Nb": {"count": 7, "shortest_Å": 2.72, "mean_Å": 2.82}, "Ni": {"count": 5, "shortest_Å": 2.5, "mean_Å": 2.65}}, "volume_Å³": 19.6, "moment_μB": 0.0, "atoms_near": "Ni 0.89 0.78 -2.21; Ni -1.58 -0.06 2.00; Ni -0.03 -2.40 -1.06; Ni 1.64 -1.32 1.71; Nb 0.55 1.20 2.37; Nb -2.46 -0.95 -0.66; Nb 2.41 -0.97 -0.85; Nb 0.98 2.58 -0.47; Nb -1.94 1.96 0.52; Nb -0.80 -2.35 1.38; Ni 2.62 0.87 0.67; Nb -0.80 -0.83 -2.87; Nb -1.33 2.28 -2.30"}, "host_atoms_displaced_over_1_Å_at_the_start": {"Ni": 3}, "rise_in_the_cell's_pressure_on_insertion_GPa": 2.41, "estimated_change_at_a_relaxed_volume_eV": {"solution_energy": -0.11, "barrier": -0.13}, "at_the_top": {"neighbours": {"Nb": {"count": 7, "shortest_Å": 2.54, "mean_Å": 2.96}, "Ni": {"count": 4, "shortest_Å": 2.57, "mean_Å": 2.7}}, "charge_e": -1.23, "volume_Å³": 21.6, "moment_μB": 0.0, "atoms_near": "Nb -1.17 -1.41 1.76; Ni 0.55 1.80 -1.75; Ni -2.20 -1.18 -0.74; Nb 2.55 0.34 -0.54; Ni 1.55 -0.21 2.14; Nb -0.92 0.03 -2.59; Nb -2.66 1.00 -0.14; Ni -1.66 1.01 2.22; Ni 2.15 -1.88 -1.56; Nb -0.16 -3.08 -1.05; Nb 2.00 -2.41 1.03; Nb 0.39 2.21 2.56; Ni 2.53 2.12 1.02"}, "moving_most_across_the_top": "the guest", "at_the_end": {"neighbours": {"Nb": {"count": 7, "shortest_Å": 2.59, "mean_Å": 2.9}, "Ni": {"count": 5, "shortest_Å": 2.57, "mean_Å": 2.69}}, "charge_e": -1.31, "volume_Å³": 20.7, "moment_μB": 0.0}, "jump_Å": 2.08, "neighbours_left_behind": 5, "other_atoms_that_moved_over_1_Å": ["Ni 2.0"], "band": [[0.0, 0.0], [0.1, 0.41], [0.1, 1.22], [0.2, 1.12], [0.5, 1.58], [1.2, 2.23], [1.8, 1.73], [2.1, 1.42]], "other_bands'_tops_eV": ["2.23", "2.48", "2.56 (unfinished)", "2.56 (unfinished)", "2.58 (unfinished)", "2.63 (unfinished)"], "moved_with_spin": false, "rise_in_the_cell's_pressure_from_start_to_top_GPa": 1.1}}, {"cell": 1, "solution_energy_eV": {"r²SCAN": -0.53, "PBEsol": -0.42, "RPBE": -0.39}, "barrier_eV": {"r²SCAN": 0.89, "PBEsol": 0.96, "RPBE": 0.8}, "top_over_the_element_eV": {"r²SCAN": 0.36, "PBEsol": 0.53, "RPBE": 0.4}, "end_over_start_eV": {"r²SCAN": 0.09, "PBEsol": 0.03, "RPBE": -0.04}, "log10_of_the_hop's_rate_per_s": {"100 °C": {"r²SCAN": 0.8, "PBEsol": 0.0, "RPBE": 2.1, "spread": 2.1}, "400 °C": {"r²SCAN": 6.5, "PBEsol": 6.0, "RPBE": 7.2, "spread": 1.2}}, "in_r²SCAN": {"start's_distance_from_the_void_Å": 0.5, "at_the_start": {"neighbours": {"Nb": {"count": 6, "shortest_Å": 2.64, "mean_Å": 2.93}, "Ni": {"count": 6, "shortest_Å": 2.38, "mean_Å": 2.46}}, "charge_e": -1.22, "volume_Å³": 18.2, "moment_μB": 0.0, "atoms_near": "Ni -1.34 1.17 1.58; Ni 0.30 -2.34 0.46; Ni 1.62 0.85 -1.58; Ni -0.90 0.48 -2.25; Ni 1.30 1.76 1.23; Ni 0.41 -1.64 -1.99; Nb -2.31 -1.15 -0.58; Nb -0.08 2.68 -0.74; Nb 2.52 -1.17 -0.21; Nb 1.28 -0.63 2.45; Nb -1.77 -1.32 2.30; Nb -2.67 1.93 -0.64"}, "host_atoms_displaced_over_1_Å_at_the_start": {}, "rise_in_the_cell's_pressure_on_insertion_GPa": 2.57, "estimated_change_at_a_relaxed_volume_eV": {"solution_energy": -0.13, "barrier": -0.05}, "at_the_top": {"neighbours": {"Nb": {"count": 3, "shortest_Å": 2.56, "mean_Å": 2.66}, "Ni": {"count": 6, "shortest_Å": 2.38, "mean_Å": 2.5}}, "charge_e": -1.02, "volume_Å³": 18.4, "moment_μB": 0.0, "atoms_near": "Ni 1.03 0.36 -2.12; Ni -0.77 -2.26 0.10; Ni -2.26 0.50 0.75; Ni 0.48 2.18 1.02; Nb 0.79 -1.21 2.12; Ni 2.48 0.32 0.74; Nb -0.72 2.19 -1.32; Ni -1.45 -0.04 -2.28; Nb 1.93 -1.80 -0.77; Ni -0.11 -2.10 -2.37; Nb -3.07 -1.47 -1.01"}, "moving_most_across_the_top": "Ni, 2.5 Å from the guest", "at_the_end": {"neighbours": {"Nb": {"count": 6, "shortest_Å": 2.64, "mean_Å": 2.87}, "Ni": {"count": 6, "shortest_Å": 2.47, "mean_Å": 2.62}}, "charge_e": -1.16, "volume_Å³": 19.3, "moment_μB": 0.0}, "jump_Å": 2.01, "neighbours_left_behind": 5, "other_atoms_that_moved_over_1_Å": ["Ni 2.1", "Ni 1.8", "Ni 1.3", "Nb 1.1"], "band": [[0.0, 0.0], [0.1, 0.08], [0.4, 0.31], [0.6, 0.7], [0.9, 0.87], [1.2, 0.72], [1.5, 0.42], [1.8, 0.25], [2.0, 0.16]], "other_bands'_tops_eV": ["0.87", "0.87", "1.28 (unfinished)", "1.58 (unfinished)", "1.82 (unfinished)"], "moved_with_spin": false, "rise_in_the_cell's_pressure_from_start_to_top_GPa": 0.43}}, {"cell": 2, "took_the_site_of_a_host_atom": "Nb", "solution_energy_eV": {"r²SCAN": -0.46, "PBEsol": -0.39, "RPBE": -0.51}, "barrier_eV": {"r²SCAN": 1.56, "PBEsol": 1.63, "RPBE": 1.52}, "top_over_the_element_eV": {"r²SCAN": 1.1, "PBEsol": 1.24, "RPBE": 1.02}, "end_over_start_eV": {"r²SCAN": 0.8, "PBEsol": 0.81}, "log10_of_the_hop's_rate_per_s": {"100 °C": {"r²SCAN": -8.2, "PBEsol": -9.2, "RPBE": -7.7, "spread": 1.5}, "400 °C": {"r²SCAN": 1.4, "PBEsol": 0.9, "RPBE": 1.7, "spread": 0.8}}, "in_r²SCAN": {"start's_distance_from_the_void_Å": 1.5, "at_the_start": {"neighbours": {"Nb": {"count": 6, "shortest_Å": 2.59, "mean_Å": 2.71}, "Ni": {"count": 6, "shortest_Å": 2.56, "mean_Å": 2.72}}, "charge_e": -1.36, "volume_Å³": 19.1, "moment_μB": 0.0, "atoms_near": "Ni -2.06 -1.33 0.72; Ni -1.85 -0.69 -1.67; Nb 2.10 0.54 1.42; Nb -2.15 1.49 -0.08; Ni 2.37 -0.26 -1.19; Nb 0.08 -2.58 -0.68; Nb 1.09 2.29 -1.00; Ni -0.05 2.39 1.38; Nb -0.08 -1.54 2.34; Ni -1.44 0.53 2.39; Nb 0.35 -0.15 -2.83; Ni 2.14 -1.79 0.76; Ni -1.33 1.63 -2.63"}, "host_atoms_displaced_over_1_Å_at_the_start": {"Nb": 1, "Ni": 1}, "rise_in_the_cell's_pressure_on_insertion_GPa": 2.5, "estimated_change_at_a_relaxed_volume_eV": {"solution_energy": -0.13, "barrier": -0.07}, "at_the_top": {"neighbours": {"Nb": {"count": 6, "shortest_Å": 2.49, "mean_Å": 2.84}, "Ni": {"count": 4, "shortest_Å": 2.37, "mean_Å": 2.56}}, "charge_e": -1.18, "volume_Å³": 19.7, "moment_μB": 0.0, "atoms_near": "Ni -2.12 -0.10 1.05; Ni -1.76 0.47 -1.60; Nb 1.41 1.78 1.01; Nb 1.13 -1.69 -1.50; Ni 2.34 -0.71 0.67; Nb 0.68 -0.34 2.79; Ni 2.52 0.82 -1.19; Nb -1.76 2.42 0.02; Nb 0.53 1.11 -2.81; Nb -1.21 -2.46 1.45; Ni -2.47 -1.80 -0.76; Ni -1.06 1.67 2.53; Ni -0.93 -1.29 -2.87; Ni 1.22 -2.61 1.79"}, "moving_most_across_the_top": "the guest", "at_the_end": {"neighbours": {"Nb": {"count": 4, "shortest_Å": 2.45, "mean_Å": 2.69}, "Ni": {"count": 7, "shortest_Å": 2.45, "mean_Å": 2.63}}, "charge_e": -1.09, "volume_Å³": 18.4, "moment_μB": 0.0}, "jump_Å": 2.52, "neighbours_left_behind": 6, "other_atoms_that_moved_over_1_Å": ["Nb 1.9", "Nb 1.8", "Ni 1.7", "Ni 1.5"], "band": [[0.0, 0.0], [0.1, 0.35], [0.2, 0.78], [0.5, 1.1], [1.2], [1.9, 1.18], [2.4, 0.67], [2.5, 0.59], [2.5, 0.68], [2.5, 0.71]], "band's_warnings": ["neb_end_point"], "other_bands'_tops_eV": ["1.72", "2.27", "2.36", "3.00 (unfinished)", "2.47 (unfinished)"], "moved_with_spin": false, "rise_in_the_cell's_pressure_from_start_to_top_GPa": 0.58}}, {"cell": 2, "took_the_site_of_a_host_atom": "Ni", "solution_energy_eV": {"r²SCAN": -0.2, "PBEsol": -0.11, "RPBE": -0.24}, "barrier_eV": {"r²SCAN": 1.34, "PBEsol": 1.36, "RPBE": 1.24}, "top_over_the_element_eV": {"r²SCAN": 1.14, "PBEsol": 1.25, "RPBE": 1.0}, "end_over_start_eV": {"r²SCAN": 0.87, "PBEsol": 0.87, "RPBE": 0.74}, "log10_of_the_hop's_rate_per_s": {"100 °C": {"r²SCAN": -5.2, "PBEsol": -5.5, "RPBE": -3.8, "spread": 1.7}, "400 °C": {"r²SCAN": 3.1, "PBEsol": 2.9, "RPBE": 3.9, "spread": 1.0}}, "in_r²SCAN": {"start's_distance_from_the_void_Å": 2.8, "at_the_start": {"neighbours": {"Nb": {"count": 7, "shortest_Å": 2.57, "mean_Å": 2.8}, "Ni": {"count": 4, "shortest_Å": 2.5, "mean_Å": 2.59}}, "charge_e": -1.41, "volume_Å³": 19.7, "moment_μB": 0.0, "cell's_moment_μB": 1.9, "atoms_near": "Ni 1.94 0.32 1.55; Ni 0.49 2.22 1.08; Ni -2.25 0.97 -0.61; Nb -1.70 -1.68 -0.95; Nb 2.02 1.48 -1.04; Nb -0.10 -0.12 2.78; Ni -0.67 -2.32 1.43; Nb 1.84 -2.04 0.61; Nb -0.67 0.63 -2.67; Nb 1.61 -1.31 -2.02; Nb -2.60 0.06 1.48; Ni -0.54 2.75 -1.23"}, "host_atoms_displaced_over_1_Å_at_the_start": {"Ni": 2}, "rise_in_the_cell's_pressure_on_insertion_GPa": 2.57, "estimated_change_at_a_relaxed_volume_eV": {"solution_energy": -0.13, "barrier": -0.07}, "at_the_top": {"neighbours": {"Nb": {"count": 5, "shortest_Å": 2.43, "mean_Å": 2.62}, "Ni": {"count": 5, "shortest_Å": 2.44, "mean_Å": 2.61}}, "charge_e": -1.35, "volume_Å³": 19.0, "moment_μB": 0.0, "atoms_near": "Nb 2.04 0.47 -1.24; Ni -0.95 2.04 0.95; Nb -2.41 -0.41 0.14; Ni -0.40 -2.45 0.33; Nb 1.79 -0.80 1.66; Ni 1.67 -1.96 -0.73; Ni 1.32 1.58 1.71; Nb -0.90 1.95 -1.64; Ni -1.03 -1.04 2.33; Nb -0.73 -1.85 -2.20; Ni 0.52 0.23 -3.25; Nb 1.66 3.12 -0.17"}, "moving_most_across_the_top": "Nb, 2.4 Å from the guest", "at_the_end": {"neighbours": {"Nb": {"count": 5, "shortest_Å": 2.49, "mean_Å": 2.71}, "Ni": {"count": 8, "shortest_Å": 2.58, "mean_Å": 2.77}}, "charge_e": -1.23, "volume_Å³": 18.8, "moment_μB": 0.0}, "jump_Å": 2.57, "neighbours_left_behind": 6, "other_atoms_that_moved_over_1_Å": ["Ni 2.0", "Ni 1.5", "Nb 1.2", "Ni 1.1"], "band": [[0.0, 0.0], [0.4, 0.32], [0.8, 0.85], [1.1, 1.07], [1.4, 1.11], [1.7, 1.33], [2.0, 1.17], [2.3, 1.05], [2.4, 0.95], [2.5, 0.93], [2.6, 0.9]], "other_bands'_tops_eV": ["1.33", "1.38", "1.39", "1.39"], "moved_with_spin": false, "rise_in_the_cell's_pressure_from_start_to_top_GPa": 0.59}}, {"cell": 3, "took_the_site_of_a_host_atom": "Ni", "solution_energy_eV": {"PBEsol": -0.69, "RPBE": -0.71}, "barrier_eV": {"PBEsol": 0.73, "RPBE": 0.65}, "top_over_the_element_eV": {"PBEsol": 0.04}, "end_over_start_eV": {"PBEsol": 0.52, "RPBE": 0.49}, "log10_of_the_hop's_rate_per_s": {"100 °C": {"r²SCAN": 2.4, "PBEsol": 3.1, "RPBE": 4.1, "spread": 1.7}, "400 °C": {"r²SCAN": 7.3, "PBEsol": 7.7, "RPBE": 8.3, "spread": 1.0}}, "in_r²SCAN": {"start's_distance_from_the_void_Å": 2.0, "at_the_start": {"neighbours": {"Nb": {"count": 4, "shortest_Å": 2.48, "mean_Å": 2.82}, "Ni": {"count": 7, "shortest_Å": 2.48, "mean_Å": 2.58}}, "charge_e": -1.09, "volume_Å³": 18.6, "moment_μB": 0.0, "atoms_near": "Ni 1.16 1.53 1.56; Ni -1.06 1.24 -1.87; Nb 2.23 -0.85 -0.70; Ni -1.53 -0.97 1.71; Ni -2.35 0.96 0.31; Ni 1.08 2.23 -0.77; Nb -2.02 -1.38 -1.02; Ni 0.29 -2.56 0.77; Ni 0.39 -2.18 -1.67; Nb 1.00 -0.81 2.47; Ni -1.22 1.54 2.39; Nb 1.27 1.13 -2.89; Nb -0.95 3.31 0.30"}, "host_atoms_displaced_over_1_Å_at_the_start": {"Ni": 1}, "rise_in_the_cell's_pressure_on_insertion_GPa": 2.5, "estimated_change_at_a_relaxed_volume_eV": {"solution_energy": -0.13, "barrier": -0.02}, "at_the_top": {"neighbours": {"Nb": {"count": 4, "shortest_Å": 2.61, "mean_Å": 2.78}, "Ni": {"count": 7, "shortest_Å": 2.46, "mean_Å": 2.69}}, "charge_e": -0.97, "volume_Å³": 19.3, "moment_μB": 0.0}, "moving_most_across_the_top": "Ni, 4.0 Å from the guest", "at_the_end": {"neighbours": {"Nb": {"count": 5, "shortest_Å": 2.64, "mean_Å": 2.92}, "Ni": {"count": 7, "shortest_Å": 2.41, "mean_Å": 2.59}}, "charge_e": -1.06, "volume_Å³": 19.0, "moment_μB": 0.0}, "jump_Å": 2.48, "neighbours_left_behind": 5, "other_atoms_that_moved_over_1_Å": ["Ni 2.7", "Ni 2.5", "Nb 2.3", "Ni 1.8", "Ni 1.1"], "band": [[0.0, 0.0], [0.2, 0.41], [0.8, 0.86], [1.2, 0.67], [1.4, 0.74], [1.8, 0.72], [2.3, 0.66], [2.5, 0.54], [2.1, 0.68], [1.9, 0.78], [2.5, 0.5]], "other_bands'_tops_eV": ["2.13", "2.58", "1.70 (unfinished)", "2.13 (unfinished)"], "moved_with_spin": false, "rise_in_the_cell's_pressure_from_start_to_top_GPa": 0.22}}, {"cell": 3, "took_the_site_of_a_host_atom": "Ni", "solution_energy_eV": {"r²SCAN": -1.38, "PBEsol": -1.31, "RPBE": -1.3}, "barrier_eV": {"r²SCAN": 2.3, "PBEsol": 2.36, "RPBE": 2.2}, "top_over_the_element_eV": {"r²SCAN": 0.92, "PBEsol": 1.05, "RPBE": 0.91}, "end_over_start_eV": {"r²SCAN": 2.15, "PBEsol": 2.2, "RPBE": 2.05}, "log10_of_the_hop's_rate_per_s": {"100 °C": {"r²SCAN": -18.1, "PBEsol": -19.0, "RPBE": -16.9, "spread": 2.1}, "400 °C": {"r²SCAN": -4.1, "PBEsol": -4.5, "RPBE": -3.3, "spread": 1.2}}, "in_r²SCAN": {"start's_distance_from_the_void_Å": 1.6, "at_the_start": {"neighbours": {"Nb": {"count": 7, "shortest_Å": 2.66, "mean_Å": 2.8}, "Ni": {"count": 5, "shortest_Å": 2.62, "mean_Å": 2.81}}, "charge_e": -1.37, "volume_Å³": 20.4, "moment_μB": 0.0, "atoms_near": "Ni 1.14 0.15 -2.35; Nb -1.78 1.82 0.78; Nb -0.14 -1.82 1.94; Ni 2.64 0.54 -0.47; Nb 1.84 -1.95 -0.62; Ni -0.13 0.58 2.70; Nb -0.66 -1.84 -2.09; Nb -1.36 1.13 -2.26; Nb 0.84 2.53 -1.15; Nb 1.47 2.11 1.36; Ni 2.01 -0.36 2.09; Ni -2.28 -0.37 1.95; Ni -2.05 -2.24 0.34; Ni -2.95 -0.76 -1.28"}, "host_atoms_displaced_over_1_Å_at_the_start": {"Ni": 2}, "rise_in_the_cell's_pressure_on_insertion_GPa": 2.2, "estimated_change_at_a_relaxed_volume_eV": {"solution_energy": -0.1, "barrier": -0.1}, "at_the_top": {"neighbours": {"Nb": {"count": 7, "shortest_Å": 2.6, "mean_Å": 3.0}, "Ni": {"count": 4, "shortest_Å": 2.5, "mean_Å": 2.58}}, "charge_e": -1.17, "volume_Å³": 21.3, "moment_μB": 0.0, "atoms_near": "Ni 1.77 1.32 -1.19; Ni -1.65 -1.20 1.56; Nb 2.42 -0.78 0.55; Ni -2.59 0.32 -0.07; Ni 0.31 -2.45 0.95; Nb -0.79 2.29 -1.13; Nb -0.20 -2.31 -1.44; Nb 0.39 -0.65 2.95; Ni -2.35 -2.09 -0.54; Ni 0.38 0.74 -3.11; Nb -1.89 -0.26 -2.63; Nb -0.88 2.57 1.88; Nb 2.18 -1.12 -2.33"}, "moving_most_across_the_top": "the guest", "at_the_end": {"neighbours": {"Nb": {"count": 5, "shortest_Å": 2.68, "mean_Å": 2.79}, "Ni": {"count": 6, "shortest_Å": 2.53, "mean_Å": 2.65}}, "charge_e": -1.17, "volume_Å³": 20.7, "moment_μB": 0.0}, "jump_Å": 2.25, "neighbours_left_behind": 8, "other_atoms_that_moved_over_1_Å": ["Nb 2.1", "Ni 1.3"], "band": [[0.0, 0.0], [0.1, 0.08], [0.2, 0.21], [0.6, 0.82], [0.8, 1.42], [1.1, 1.92], [1.4, 2.19], [1.7, 2.24], [1.9, 2.22], [2.1, 2.16], [2.2, 2.13]], "other_bands'_tops_eV": ["3.35 (unfinished)", "4.03 (unfinished)", "4.16 (unfinished)", "4.34 (unfinished)"], "moved_with_spin": false, "rise_in_the_cell's_pressure_from_start_to_top_GPa": 0.96}}], "run_times": ["a search for paths on the learned potential PET-MAD-S 1.6 (101 atoms): 3,462 s on 16 vCPUs (Intel Xeon).", "r²SCAN relaxations and elastic bands in our DFT code, for a guest in a void, 15 runs (101 atoms): 33 to 121 s each on one H100.", "searches for saddles and their ends with a learned potential, and not DFT, 7 runs (101 atoms): 30 to 149 s each on one shared H100.", "a search for paths on the learned potential PET-MAD-S 1.6 (101 atoms): 1,331 s on 4 vCPUs (AMD EPYC).", "searches for lower electronic states, and single points in r²SCAN, PBEsol and RPBE, in our DFT code, 6 runs (101 atoms): 127 to 240 s each on one H100.", "r²SCAN relaxation of an element's crystal in our DFT code (1 atoms): 10 s on 8 vCPUs (AMD EPYC).", "PBEsol relaxation of an element's crystal in our DFT code (1 atoms): 7 s on 8 vCPUs (AMD EPYC).", "RPBE relaxation of an element's crystal in our DFT code (1 atoms): 7 s on 8 vCPUs (AMD EPYC).", "searches for lower electronic states, and single points in r²SCAN, PBEsol and RPBE, in our DFT code, 3 runs (100 atoms): 1,724 to 2,042 s each on 16 vCPUs (AMD EPYC)."]}